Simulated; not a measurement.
{"formula": "YAg2Zn", "space_group": "Cmcm", "property": "orbital make-up of the electronic states", "method": {"name": "r²SCAN, with Löwdin's projections of the states", "program": "our DFT code", "known_error": "In our tests on 61 crystals, our DFT code and VASP agreed within 0.05 eV on a centre and 1 point on a share nine times in ten, but another choice of orbitals often changes a share by 10 to 60% of itself, and typically moves a centre by 0.1 eV, or by 0.3 for an early metal's d and 0.7 for a metal's p."}, "notes": ["Our DFT code projects the states on free atoms' orbitals, made orthogonal by Löwdin's method, and our own script averages over energy, so counts and shares are approximate.", "A shell's centre is the mean energy of the middle 80% of its filled states, over all its element's atoms, and its marks are the means around their 10% and 90% points. Its count includes its share of the bonds, so a formally empty shell has one too.", "In our tests against measurement (in arXiv:1505.05245 and arXiv:2007.11150), r²SCAN put the d states of Zn and Cd 1.6 to 3.2 eV too high.", "Energies are from the Fermi level, and states are counted down to −12 eV, or −17 for Y 4d and Zn 3d. A shell may have gaps between its marks, so its centre is a mean and needn't be a level. Weight in a distant band can pull a mark far out, and the centre too.", "Densities of states are of both spins, and are converged to about 5%, except beside narrow peaks and in dips. Those at the Fermi level are averaged over about 0.1 eV, so beside a steep edge they take in its tail.", "The d shell of Y is wide enough to take in part of the neighbours' states, so its weight in the filled states and at the Fermi level can be too high."], "caution": "Some of these results are doubtful; see the notes after them.", "values": {"filled_shells": {"Y 4d": {"electrons_per_atom": 2.3, "centre_eV": -2.02, "lower_mark_eV": -5.7, "upper_mark_eV": -0.2}, "Ag 4d": {"electrons_per_atom": 9.8, "centre_eV": -5.12, "lower_mark_eV": -6.2, "upper_mark_eV": -4.2}, "Zn 3d": {"electrons_per_atom": 10.0, "centre_eV": -7.45, "lower_mark_eV": -7.6, "upper_mark_eV": -6.8}}, "states_at_the_fermi_level_per_eV_per_atom": 0.61, "mean_states_per_eV_per_atom_in_ranges_from_the_fermi_level": {"−1.5 to 0 eV": 0.43, "−0.3 to 0 eV": 0.61, "0 to 0.3 eV": 0.57, "0 to 1.5 eV": 0.54}, "shares_at_the_fermi_level_percent": {"Y 4d": 52, "Ag 4d": 4, "the rest": 44}, "states_at_the_fermi_level_per_eV_per_atom_of_its_element": {"Y 4d": 1.26, "Ag 4d": 0.052, "Zn 3d": 0.011}}, "structure": {"cell": {"a": 3.58, "b": 19.934, "c": 4.541}, "sites": [["Y", "4c", 0, 0.1007, 0.25], ["Ag", "4c", 0, 0.4632, 0.25], ["Ag", "4c", 0, 0.7353, 0.25], ["Zn", "4c", 0, 0.3343, 0.25]], "relaxed_in": "r²SCAN", "starting_structure": "a calculated one from the Alexandria database"}, "ground_state": {"method": "r²SCAN", "program": "our DFT code", "energy_above_hull_meV_per_atom": 86, "magnetic_order": "none"}, "notes_on_the_results": {"notes": ["Within 1.5 eV of the Fermi level the density of states, per eV and atom and averaged over about 0.1 eV, is highest (0.69) at +0.60 eV. Within 1.5 eV of the Fermi level it is lowest (0.33) at −0.85 eV.", "The rest of the states lies in shells that aren't named, such as most elements' outer s, or in no orbital, as between the atoms. At the Fermi level it is so large that the named shells are a poor description. Most metals' empty p shells aren't projected on, so their neighbours' counts and shares take in part of that weight."]}, "run_times": {"this_property": ["Our DFT code, r²SCAN single point with density of states (8 atoms, 800 k-points, 5,415-point k-mesh for the density of states): 55 s on 16 vCPUs (Intel Xeon)."]}}